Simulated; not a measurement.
{"formula": "CsCeCdSe3", "space_group": "Cmcm", "property": "relaxed structure and ground state", "method": {"name": "B3LYP", "program": "dft", "in_general": "The crystal is relaxed with density functional theory in a plane-wave PAW code, using B3LYP, a hybrid functional that was fitted to molecules, with a fifth of exact exchange, with spin. DFT starts from a learned potential's guess (PET-MAD or PET-OMat) where that lies near the starting structure, and from the starting structure too where the guess goes far. A few collinear magnetic orders are tried wherever a moment survives, and the relaxation keeps the starting symmetry unless such an order lowers it. All this is at 0 K, for perfectly ordered crystals, without zero-point energy, spin–orbit coupling, a Hubbard U or long-range dispersion forces. Here r²SCAN relaxes each crystal first and searches its magnetic orders. B3LYP then relaxes it again on a coarser k-mesh, and its energy is corrected to the usual mesh by the change that r²SCAN shows between the two. In HSE06, where we tested it, that leaves an error of about 2 meV per atom in an insulator, and up to 20 in a metal. Where both functionals give a crystal no moments and a gap of over 0.15 eV, and r²SCAN shows that the coarser mesh displaces its structure, that is corrected in the same way.", "caveats": ["Elemental Ce has several states of the f electrons in B3LYP, and we haven't checked that the lowest is found. So a formation energy is less sure than usual."]}, "notes": ["Ce's 4f electrons are in the valence. Functionals often place such levels poorly, and we haven't tested B3LYP on them.", "Elemental Ce has several states of the f electrons in B3LYP, and we haven't checked that the lowest is found. So a formation energy is less sure than usual."], "structure": {"cell": {"a": 4.509, "b": 16.52, "c": 11.768}, "sites": [["Cs", "4c", 0, 0.2578, 0.25], ["Ce", "4a", 0, 0, 0], ["Cd", "4c", 0, 0.5383, 0.25], ["Se", "4c", 0, 0.9416, 0.25], ["Se", "8f", 0, 0.3827, 0.5558]], "relaxed_in": "B3LYP", "starting_structure": "a measured one from the Crystallography Open Database", "before_relaxation": {"space_group": "Cmcm", "cell": {"a": 4.388, "b": 15.758, "c": 11.424}, "sites": [["Cs", "4c", 0, 0.2578, 0.25], ["Ce", "4a", 0, 0, 0], ["Cd", "4c", 0, 0.5401, 0.25], ["Se", "4c", 0, 0.9396, 0.25], ["Se", "8f", 0, 0.3764, 0.5535]]}}, "values": {"volume_Å3_per_atom": 36.52, "density_g_per_cm3": 4.72, "formation_energy_eV_per_atom": -1.667, "band_gap_eV": 3.29, "least_direct_gap_eV": 3.29, "magnetic_order": "antiferromagnetic", "net_spin_moment_μB_per_formula_unit": 0.0, "largest_atomic_spin_moment_μB": 1.0}, "measured": ["Measured at 153 K: a = 4.388 Å, b = 15.758 Å and c = 11.424 Å (Mitchell et al., Inorganic Chemistry, 2003; COD 4313789). The relaxed volume is 11.0% larger. In the measured cell, the relaxed fractional coordinates put every atom within 0.11 Å of its measured place."], "notes_on_the_results": {"notes": ["Relaxed CsCeCdSe₃: space group Cmcm, 12 atoms in the primitive cell, 36.52 Å³ per atom, 4.72 g/cm³", "Neighbours: Cs has 8 Se (2 at 3.78, 4 at 3.96 and 2 at 4.15 Å). Ce has 6 Se (4 at 3.04 and 2 at 3.10 Å) [CeSe₆ octahedron, angles 84 to 96°]. Cd has 4 Se (2 at 2.63 and 2 at 2.76 Å) [CdSe₄ tetrahedron, angles 107 to 121°]. Se1 has 2 Cd at 2.76 Å (109° apart), 2 Ce at 3.10 Å and 2 Cs at 3.78 Å. Se2 has 1 Cd at 2.63 Å, 2 Ce at 3.04 Å and 3 Cs (2 at 3.96 and 1 at 4.15 Å). The shortest Ce–Cd distance is 3.76 Å.", "Formation energy: −1.667 eV per atom, from bcc Cs (space group Im-3m), double hcp Ce (space group P6_3/mmc, ferromagnetic in the lowest state that our search found in B3LYP; B3LYP puts this form 18 meV per atom lower than fcc Ce), hcp Cd (space group P6_3/mmc) and trigonal Se (space group P3_121).", "Magnetism: antiferromagnetic, with no net moment. Spins are opposed in all of the Ce–Ce pairs at 4.51 Å and in all at 5.88 Å. The spins form alternating (112) layers, 3.5 Å apart. The pairs that Se bridges at over 140° are Ce–Se–Ce at 5.88 Å (144°), all opposed. The moments within atomic spheres, whose radii are about 0.4 of each atom's shortest bond and so grow with it, are Ce ±1.00 μB. r²SCAN searched the magnetic orders from ten collinear starts, and its best with opposed spins was then relaxed in B3LYP, as were parallel spins. In B3LYP it lies 0.1 meV per Ce below them, which is too little to rank them. In r²SCAN itself, the best order with opposed spins lies 1.1 meV per Ce below parallel spins.", "r²SCAN had relaxed the crystal to 34.06 Å³ per atom.", "Band gap (B3LYP): 3.29 eV, direct. That is in the zone of the magnetic cell, which is twice as large as the crystal's primitive cell and folds its bands. On this structure r²SCAN's gap is 1.12 eV, and direct."]}, "run_times": {"this_calculation": ["r²SCAN single point, 7 runs: from 36 s (12 atoms, 16 k-points, spin-polarised) to 2.0 min (12 atoms, 48 k-points, spin-polarised, light settings) on 4 vCPUs, summing to 8.8 min.", "r²SCAN single point, 13 runs (spin-polarised): from 17 s (24 atoms, 24 k-points, light settings) to 2.2 min (24 atoms, 72 k-points) on 16 vCPUs, summing to 11 min.", "r²SCAN relaxation (12 atoms, 81 k-points, spin-polarised, 6 steps): 2.8 min on 16 vCPUs (AMD EPYC).", "B3LYP single point, 2 runs (24 atoms, 8 k-points, spin-polarised): 11 to 27 min each on 32 vCPUs (Intel Xeon).", "B3LYP single point, 2 runs (12 atoms, 16 k-points, spin-polarised): 2.5 to 3.5 min each on 16 vCPUs (AMD EPYC).", "PBEsol+U single point, 4 runs (spin-polarised): from 17 s to 3.0 min (both of those: 12 atoms, 10 k-points) on 4 vCPUs, summing to 4.9 min.", "PBEsol+U search for the lowest filling of the orbitals, 2 runs (spin-polarised, light settings): 50 s (12 atoms, 10 k-points) and 2.1 min (24 atoms, 4 k-points) on 4 vCPUs (Intel Xeon).", "B3LYP relaxation (24 atoms, 8 k-points, spin-polarised, 6 steps): 57 min on 32 vCPUs (Intel Xeon).", "B3LYP relaxation (12 atoms, 16 k-points, spin-polarised, 7 steps): 21 min on 16 vCPUs (AMD EPYC).", "r²SCAN single point with band energies, 2 runs (24 atoms, 48 k-points, spin-polarised): 1.9 min (bands at 54 k-points) and 2.9 min (bands at 45 k-points) on 16 vCPUs (AMD EPYC).", "B3LYP single point with band energies (24 atoms, 8 k-points, bands at 4 k-points, spin-polarised): 23 min on 32 vCPUs (AMD EPYC).", "Together these used 76 vCPU-hours."]}}